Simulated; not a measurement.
{"formula": "MgTiPd6", "space_group": "P4/mmm", "property": "optical response and colour of a metal", "method": {"name": "r²SCAN", "program": "dft", "known_error": "In our tests on 21 metals, its reflectance near 633 nm missed the measured one by 4 percentage points in the median, but by 19 to 28 in copper, TiN and AuAl₂, and in an earlier test by 38 in VN."}, "notes": ["The spectrum is that of independent particles, without local fields or spin–orbit coupling. The free electrons' damping isn't calculated, but taken as 0.1 eV. The transitions between bands are smeared by 0.1 eV, and their lifetimes, which would smooth peaks and dips, are left out.", "A reflectance is a flat surface's at normal incidence, and the colour is that of its mirror reflection in daylight. They and ε are means over polarisations. The film is free-standing and has that mean ε, and the sunlight is AM1.5G. The sphere is far smaller than the wavelength, and a value for a range is a mean over photon energy. The dip is the lowest clear local minimum from 390 to 750 nm, and its place is only rough.", "The lowest plasmon is taken as the first energy at which ε₁ rises through zero with an ε₂ under 2, or under 5 if that zero is sharp. The strongest peak of energy loss can lie far higher. Over 8 eV ε₁ often grazes zero, so the plasmon can be many eV wide, and another zero could have counted. Its energy hasn't been tested against measurement."], "structure": {"cell": {"a": 3.916, "c": 7.812}, "sites": [["Mg", "1a", 0, 0, 0], ["Ti", "1b", 0, 0, 0.5], ["Pd", "1c", 0.5, 0.5, 0], ["Pd", "1d", 0.5, 0.5, 0.5], ["Pd", "4i", 0, 0.5, 0.2573]], "relaxed_in": "r²SCAN", "starting_structure": "a calculated one from the Alexandria database"}, "values": {"unscreened_plasma_energy_of_free_electrons_eV": 4.51, "least_unscreened_plasma_energy_over_polarisations_eV": 3.74, "polarisation_of_plasmon_and_onset": "across c", "lowest_plasmon_eV": 8.63, "interband_onset_eV": null, "reflectance_percent": {"450 nm": 63, "550 nm": 66, "633 nm": 67, "650 nm": 66}, "permittivity_at_633_nm": {"ε1": -4.4, "ε2": 43}, "dip_in_reflectance": {"wavelength_nm": 400, "reflectance_percent": 61}, "interband_ε2": {"0.5 eV": 30, "0.75 eV": 21, "1 eV": 19, "1.25 eV": 27, "1.5 eV": 40, "2 eV": 41, "3 eV": 16, "5 eV": 5.4}, "plasmonic_quality_−ε1/ε2_at_633_nm": 0.1, "colour_CIELAB": {"L*": 85, "a*": 0, "b*": 3, "C*": 3}, "sunlight_absorbed_by_an_opaque_piece_percent": 38, "daylight_through_a_10_nm_film_percent": 13, "width_of_hyperbolic_range_eV": 0.0, "absorption_of_a_small_sphere_in_water_um2_per_um3": {"400 to 700 nm": 11, "700 to 1350 nm": 3.3}, "mean_interband_ε2_from_800_to_2500_nm": 26}, "ground_state": {"method": "r²SCAN", "program": "dft", "energy_above_hull_meV_per_atom": 0, "magnetic_order": "none"}, "notes_on_the_results": {"notes": ["The free electrons' plasma energy is 4.51 eV (4.8 across c and 3.7 along c). The plasmon is given for light polarised across c, where the crystal conducts best. That polarisation's ε₁ first rises through zero at 0.91 eV, but with an ε₂ of 19 that is too damped to count as a plasmon. The lowest zero that is sharp, or has little loss, is the plasmon at 8.63 eV.", "Up to 8 eV, the mean ε₂ of the transitions between bands has a local peak of 45 at 1.8 eV. For light polarised across c, the ε₂ of the transitions between bands is already over 1 at 0.3 eV, the lowest energy that is looked at, so no onset is given. A clear window, in which it stays under 1 just above the plasmon, is looked for only where the plasmon lies under 5 eV.", "The absorption of a small sphere of it in water has no strong, clear peak between 0.5 and 5 eV, but rises to 99 μm² per μm³ by 5 eV. The sphere's plasmon needs ε₁ near −3.5 and a small ε₂.", "From 0.70 eV to 0.90 eV, ε₁ is negative for one polarisation and positive for another, and that is the widest of several such stretches. But to count as hyperbolic it has to be larger in size than ε₂ in both, and no such range is 0.05 eV wide. Within that stretch it comes nearest at 0.84 eV, where ε is −4.8 + 20i across c and 7.2 + 37i along c."]}, "run_times": {"this_property": ["r²SCAN single point with independent-particle optics (8 atoms, 486 k-points, 138 bands, k·p interpolation between the k-points): 3.0 min on 4 vCPUs (AMD EPYC)."]}}